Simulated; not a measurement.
{"material": "amorphous P₀.₈La₀.₂O₂.₃ on 4H-SiC", "family": "amorphous insulators on GaN and silicon carbide", "design": {"channel": "4H-SiC", "host": "P", "guest": "La", "share": 0.2, "nitrogen": 0}, "what": "one periodic stack of amorphous P₀.₈La₀.₂O₂.₃ and 4H-SiC(0001), with two interfaces", "formula": "La6C120H24O81P24Si120", "method": "Quenched from the melt with the learned potential PET-MAD, and partly relaxed in r²SCAN with the channel's inner planes held. The barriers use this stack's line-up, HSE06 edges for the channel, and dielectric-dependent PBE0 edges for the vibrating glass. The channel is two mirrored halves, whose backs are capped with hydrogen and face each other across a gap.", "check_against_measurements": {"summary": "Barriers for holes were compared with 18 photoemission values from three groups, mostly of simple oxides on GaN. A change of insulator within one group's values was 0.63 eV off, against 1.03 eV for predicting no change, but among the metal oxides alone it was hardly better than predicting no change. Barriers for electrons failed the same check (1.6 eV off, no better than no change), and oxynitrides, the interface's own dipole and the other properties are unchecked.", "properties": {"barrier for holes": {"bar": "missed, with an error in a change of 0.63 eV, where 0.5 was allowed and predicting no change gives 1.03", "least_change_taken_as_resolved": "0.65 eV"}}, "failed": {"barrier for electrons": "an error in a change of 1.63 eV, against a bar of 0.50 and 1.60 for predicting no change"}}, "known_limit": "Against 12 measured cases on GaN and SiC, ten of this method's conduction edges were within about 0.8 eV, as often high as low. MgO's was about 3 eV too low, and that of an oxide of Al and Ti 1.5 eV too high. So a change in the barrier for electrons between insulators was no better than predicting none.", "caveats": ["By our own rule, a cell is partly crystallised if its cations' strongest Bragg peak is over half a perfect crystal's. Glassy ones have 0.15 to 0.4 of it, and some lie between.", "The hybrid's gaps of these glasses can miss those of real films by about 2 eV either way. Silica's is 9.9 eV against a measured 8.9 (Afanas'ev and Stesmans, 2000), and MgO's barriers on GaN are 2.3 eV for holes and 0.1 for electrons, against a measured 1.2 and 2.8 (Supardan and colleagues, 2019)."], "quench_ps": 13.8, "partly_crystallised": false, "strongest_bragg_peak_of_the_cations": 0.288, "barriers_ev": {"electrons": 4.997, "holes": 0.898}, "r2scan_gap_at_one_k_point_ev": 0.974, "largest_force_left_ev_angstrom": 0.077, "structure_from_learned_potential": {"lattice_angstrom": [[9.228, 5.328, 0.0], [-9.228, 5.328, 0.0], [0.0, 0.0, 46.355]], "sites_fractional": [["Si", 0.9997, 0.5026, 0.591], ["Si", 0.174, 0.8314, 0.5891], ["Si", 0.009, 0.0006, 0.5921], ["Si", 0.1695, 0.3392, 0.5902], ["Si", 0.3343, 0.663, 0.5894], ["Si", 0.3322, 0.1723, 0.5895], ["Si", 0.497, 0.5021, 0.5906], ["Si", 0.6677, 0.8347, 0.594], ["Si", 0.4966, 0.0014, 0.5909], ["Si", 0.6632, 0.3306, 0.5916], ["Si", 0.8326, 0.6629, 0.5912], ["Si", 0.834, 0.1643, 0.5949], ["C", 0.1672, 0.6636, 0.5765], ["C", 0.3326, 0.0041, 0.5769], ["C", 0.166, 0.1696, 0.5772], ["C", 0.3344, 0.5001, 0.5752], ["C", 0.4997, 0.8351, 0.5784], ["C", 0.5007, 0.3357, 0.5779], ["C", 0.6678, 0.667, 0.5789], ["C", 0.8386, 0.9996, 0.5797], ["C", 0.6663, 0.1657, 0.5791], ["C", 0.8306, 0.4967, 0.5779], ["C", 0.0023, 0.8302, 0.5788], ["C", 0.999, 0.3346, 0.5792], ["Si", 0.1666, 0.6655, 0.5361], ["Si", 0.3333, 0.0008, 0.5362], ["Si", 0.1658, 0.1671, 0.5365], ["Si", 0.3335, 0.5, 0.5357], ["Si", 0.5004, 0.834, 0.5372], ["Si", 0.5003, 0.3339, 0.5367], ["Si", 0.6669, 0.6671, 0.5374], ["Si", 0.8345, 0.0001, 0.5381], ["Si", 0.6669, 0.1664, 0.5375], ["Si", 0.8324, 0.4989, 0.5368], ["Si", 0.9998, 0.8328, 0.537], ["Si", 0.9994, 0.3333, 0.5375], ["C", 0.1667, 0.5, 0.5234], ["C", 0.3333, 0.8333, 0.5234], ["C", 0.1667, 1.0, 0.5234], ["C", 0.3333, 0.3333, 0.5234], ["C", 0.5, 0.6667, 0.5234], ["C", 0.5, 0.1667, 0.5234], ["C", 0.6667, 0.5, 0.5234], ["C", 0.8333, 0.8333, 0.5234], ["C", 0.6667, 1.0, 0.5234], ["C", 0.8333, 0.3333, 0.5234], ["C", 0.0, 0.6667, 0.5234], ["C", 0.0, 0.1667, 0.5234], ["Si", 0.1667, 0.5, 0.4825], ["Si", 0.3333, 0.8333, 0.4825], ["Si", 0.1667, 1.0, 0.4825], ["Si", 0.3333, 0.3333, 0.4825], ["Si", 0.5, 0.6667, 0.4825], ["Si", 0.5, 0.1667, 0.4825], ["Si", 0.6667, 0.5, 0.4825], ["Si", 0.8333, 0.8333, 0.4825], ["Si", 0.6667, 1.0, 0.4825], ["Si", 0.8333, 0.3333, 0.4825], ["Si", 0.0, 0.6667, 0.4825], ["Si", 0.0, 0.1667, 0.4825], ["C", 0.1667, 0.6667, 0.4689], ["C", 0.3333, 0.0, 0.4689], ["C", 0.1667, 0.1667, 0.4689], ["C", 0.3333, 0.5, 0.4689], ["C", 0.5, 0.8333, 0.4689], ["C", 0.5, 0.3333, 0.4689], ["C", 0.6667, 0.6667, 0.4689], ["C", 0.8333, 0.0, 0.4689], ["C", 0.6667, 0.1667, 0.4689], ["C", 0.8333, 0.5, 0.4689], ["C", 0.0, 0.8333, 0.4689], ["C", 0.0, 0.3333, 0.4689], ["Si", 0.1667, 0.6667, 0.4282], ["Si", 0.3333, 0.0, 0.4282], ["Si", 0.1667, 0.1667, 0.4282], ["Si", 0.3333, 0.5, 0.4282], ["Si", 0.5, 0.8333, 0.4282], ["Si", 0.5, 0.3333, 0.4282], ["Si", 0.6667, 0.6667, 0.4282], ["Si", 0.8333, 0.0, 0.4282], ["Si", 0.6667, 0.1667, 0.4282], ["Si", 0.8333, 0.5, 0.4282], ["Si", 0.0, 0.8333, 0.4282], ["Si", 0.0, 0.3333, 0.4282], ["C", 1.0, 0.5, 0.4148], ["C", 0.1667, 0.8333, 0.4148], ["C", 0.0, 0.0, 0.4148], ["C", 0.1667, 0.3333, 0.4148], ["C", 0.3333, 0.6667, 0.4148], ["C", 0.3333, 0.1667, 0.4148], ["C", 0.5, 0.5, 0.4148], ["C", 0.6667, 0.8333, 0.4148], ["C", 0.5, 1.0, 0.4148], ["C", 0.6667, 0.3333, 0.4148], ["C", 0.8333, 0.6667, 0.4148], ["C", 0.8333, 0.1667, 0.4148], ["Si", 1.0, 0.5, 0.3739], ["Si", 0.1667, 0.8333, 0.3739], ["Si", 0.0, 0.0, 0.3739], ["Si", 0.1667, 0.3333, 0.3739], ["Si", 0.3333, 0.6667, 0.3739], ["Si", 0.3333, 0.1667, 0.3739], ["Si", 0.5, 0.5, 0.3739], ["Si", 0.6667, 0.8333, 0.3739], ["Si", 0.5, 1.0, 0.3739], ["Si", 0.6667, 0.3333, 0.3739], ["Si", 0.8333, 0.6667, 0.3739], ["Si", 0.8333, 0.1667, 0.3739], ["C", 0.1667, 0.6667, 0.3603], ["C", 0.3333, 0.0, 0.3603], ["C", 0.1667, 0.1667, 0.3603], ["C", 0.3333, 0.5, 0.3603], ["C", 0.5, 0.8333, 0.3603], ["C", 0.5, 0.3333, 0.3603], ["C", 0.6667, 0.6667, 0.3603], ["C", 0.8333, 0.0, 0.3603], ["C", 0.6667, 0.1667, 0.3603], ["C", 0.8333, 0.5, 0.3603], ["C", 0.0, 0.8333, 0.3603], ["C", 0.0, 0.3333, 0.3603], ["H", 0.1667, 0.6667, 0.3372], ["H", 0.3333, 0.0, 0.3372], ["H", 0.1667, 0.1667, 0.3372], ["H", 0.3333, 0.5, 0.3372], ["H", 0.5, 0.8333, 0.3372], ["H", 0.5, 0.3333, 0.3372], ["H", 0.6667, 0.6667, 0.3372], ["H", 0.8333, 0.0, 0.3372], ["H", 0.6667, 0.1667, 0.3372], ["H", 0.8333, 0.5, 0.3372], ["H", 0.0, 0.8333, 0.3372], ["H", 0.0, 0.3333, 0.3372], ["Si", 0.9908, 0.4928, 0.9995], ["Si", 0.1583, 0.8274, 0.9989], ["Si", 0.0023, 0.0023, 0.0035], ["Si", 0.1645, 0.3301, 0.0015], ["Si", 0.3342, 0.6727, 0.9978], ["Si", 0.3278, 0.1683, 0.9994], ["Si", 0.5046, 0.5069, 0.9999], ["Si", 0.6679, 0.8314, 0.0029], ["Si", 0.5124, 0.0075, 0.9974], ["Si", 0.6692, 0.3404, 0.0011], ["Si", 0.8311, 0.6705, 0.0025], ["Si", 0.8354, 0.1656, 0.0031], ["C", 0.1632, 0.6626, 0.0117], ["C", 0.335, 0.9997, 0.0091], ["C", 0.1679, 0.1682, 0.0161], ["C", 0.3337, 0.503, 0.0111], ["C", 0.501, 0.837, 0.0125], ["C", 0.4981, 0.3346, 0.012], ["C", 0.6652, 0.6662, 0.0162], ["C", 0.8332, 0.9986, 0.0152], ["C", 0.6693, 0.1721, 0.0137], ["C", 0.834, 0.5043, 0.0143], ["C", 0.9997, 0.8344, 0.0147], ["C", 0.0007, 0.3339, 0.0142], ["Si", 0.166, 0.6656, 0.0536], ["Si", 0.3338, 0.9998, 0.0531], ["Si", 0.1672, 0.1671, 0.0556], ["Si", 0.3337, 0.5011, 0.0537], ["Si", 0.4996, 0.8342, 0.0541], ["Si", 0.4993, 0.3336, 0.054], ["Si", 0.6662, 0.6662, 0.0558], ["Si", 0.8333, 0.9995, 0.0555], ["Si", 0.6665, 0.1673, 0.0546], ["Si", 0.8338, 0.5009, 0.0549], ["Si", 0.0001, 0.8333, 0.0551], ["Si", 0.0004, 0.3339, 0.0549], ["C", 0.1667, 0.5, 0.0678], ["C", 0.3333, 0.8333, 0.0678], ["C", 0.1667, 1.0, 0.0678], ["C", 0.3333, 0.3333, 0.0678], ["C", 0.5, 0.6667, 0.0678], ["C", 0.5, 0.1667, 0.0678], ["C", 0.6667, 0.5, 0.0678], ["C", 0.8333, 0.8333, 0.0678], ["C", 0.6667, 1.0, 0.0678], ["C", 0.8333, 0.3333, 0.0678], ["C", 0.0, 0.6667, 0.0678], ["C", 0.0, 0.1667, 0.0678], ["Si", 0.1667, 0.5, 0.1086], ["Si", 0.3333, 0.8333, 0.1086], ["Si", 0.1667, 1.0, 0.1086], ["Si", 0.3333, 0.3333, 0.1086], ["Si", 0.5, 0.6667, 0.1086], ["Si", 0.5, 0.1667, 0.1086], ["Si", 0.6667, 0.5, 0.1086], ["Si", 0.8333, 0.8333, 0.1086], ["Si", 0.6667, 1.0, 0.1086], ["Si", 0.8333, 0.3333, 0.1086], ["Si", 0.0, 0.6667, 0.1086], ["Si", 0.0, 0.1667, 0.1086], ["C", 0.1667, 0.6667, 0.1222], ["C", 0.3333, 0.0, 0.1222], ["C", 0.1667, 0.1667, 0.1222], ["C", 0.3333, 0.5, 0.1222], ["C", 0.5, 0.8333, 0.1222], ["C", 0.5, 0.3333, 0.1222], ["C", 0.6667, 0.6667, 0.1222], ["C", 0.8333, 0.0, 0.1222], ["C", 0.6667, 0.1667, 0.1222], ["C", 0.8333, 0.5, 0.1222], ["C", 0.0, 0.8333, 0.1222], ["C", 0.0, 0.3333, 0.1222], ["Si", 0.1667, 0.6667, 0.163], ["Si", 0.3333, 0.0, 0.163], ["Si", 0.1667, 0.1667, 0.163], ["Si", 0.3333, 0.5, 0.163], ["Si", 0.5, 0.8333, 0.163], ["Si", 0.5, 0.3333, 0.163], ["Si", 0.6667, 0.6667, 0.163], ["Si", 0.8333, 0.0, 0.163], ["Si", 0.6667, 0.1667, 0.163], ["Si", 0.8333, 0.5, 0.163], ["Si", 0.0, 0.8333, 0.163], ["Si", 0.0, 0.3333, 0.163], ["C", 1.0, 0.5, 0.1764], ["C", 0.1667, 0.8333, 0.1764], ["C", 0.0, 0.0, 0.1764], ["C", 0.1667, 0.3333, 0.1764], ["C", 0.3333, 0.6667, 0.1764], ["C", 0.3333, 0.1667, 0.1764], ["C", 0.5, 0.5, 0.1764], ["C", 0.6667, 0.8333, 0.1764], ["C", 0.5, 1.0, 0.1764], ["C", 0.6667, 0.3333, 0.1764], ["C", 0.8333, 0.6667, 0.1764], ["C", 0.8333, 0.1667, 0.1764], ["Si", 1.0, 0.5, 0.2173], ["Si", 0.1667, 0.8333, 0.2173], ["Si", 0.0, 0.0, 0.2173], ["Si", 0.1667, 0.3333, 0.2173], ["Si", 0.3333, 0.6667, 0.2173], ["Si", 0.3333, 0.1667, 0.2173], ["Si", 0.5, 0.5, 0.2173], ["Si", 0.6667, 0.8333, 0.2173], ["Si", 0.5, 1.0, 0.2173], ["Si", 0.6667, 0.3333, 0.2173], ["Si", 0.8333, 0.6667, 0.2173], ["Si", 0.8333, 0.1667, 0.2173], ["C", 0.1667, 0.6667, 0.2309], ["C", 0.3333, 0.0, 0.2309], ["C", 0.1667, 0.1667, 0.2309], ["C", 0.3333, 0.5, 0.2309], ["C", 0.5, 0.8333, 0.2309], ["C", 0.5, 0.3333, 0.2309], ["C", 0.6667, 0.6667, 0.2309], ["C", 0.8333, 0.0, 0.2309], ["C", 0.6667, 0.1667, 0.2309], ["C", 0.8333, 0.5, 0.2309], ["C", 0.0, 0.8333, 0.2309], ["C", 0.0, 0.3333, 0.2309], ["H", 0.1667, 0.6667, 0.254], ["H", 0.3333, 0.0, 0.254], ["H", 0.1667, 0.1667, 0.254], ["H", 0.3333, 0.5, 0.254], ["H", 0.5, 0.8333, 0.254], ["H", 0.5, 0.3333, 0.254], ["H", 0.6667, 0.6667, 0.254], ["H", 0.8333, 0.0, 0.254], ["H", 0.6667, 0.1667, 0.254], ["H", 0.8333, 0.5, 0.254], ["H", 0.0, 0.8333, 0.254], ["H", 0.0, 0.3333, 0.254], ["O", 0.755, 0.5684, 0.7677], ["O", 0.6134, 0.6854, 0.8314], ["O", 0.1127, 0.1401, 0.9218], ["O", 0.2639, 0.9988, 0.66], ["P", 0.6776, 0.6813, 0.9521], ["O", 0.6976, 0.7071, 0.9211], ["P", 0.8097, 0.4962, 0.7411], ["P", 0.3472, 0.0996, 0.7437], ["O", 0.6592, 0.8298, 0.6279], ["O", 0.212, 0.9702, 0.7327], ["O", 0.4436, 0.804, 0.7513], ["La", 0.3677, 0.5188, 0.8332], ["O", 0.0244, 0.715, 0.6668], ["O", 0.1954, 0.3647, 0.6255], ["O", 0.9654, 0.1696, 0.8763], ["O", 0.4826, 0.4657, 0.7194], ["P", 0.5244, 0.3613, 0.7112], ["O", 0.8598, 0.8382, 0.7545], ["O", 0.4913, 0.3847, 0.8184], ["P", 0.1067, 0.7216, 0.7985], ["O", 0.3049, 0.2103, 0.8826], ["P", 0.4167, 0.8343, 0.8778], ["O", 0.6591, 0.3712, 0.728], ["O", 0.3116, 0.9646, 0.9387], ["O", 0.1218, 0.4183, 0.8535], ["O", 0.1652, 0.2207, 0.8391], ["P", 0.1469, 0.1613, 0.9524], ["O", 0.5689, 0.929, 0.8673], ["O", 0.3321, 0.5068, 0.6711], ["O", 0.5721, 0.0332, 0.9626], ["P", 0.8108, 0.4055, 0.9436], ["O", 0.3486, 0.7061, 0.9628], ["O", 0.017, 0.5912, 0.817], ["O", 0.676, 0.8136, 0.9677], ["P", 0.93, 0.5989, 0.6469], ["O", 0.3459, 0.1889, 0.7675], ["O", 0.5539, 0.3015, 0.8644], ["O", 0.8215, 0.4655, 0.6658], ["O", 0.8074, 0.6747, 0.9672], ["La", 0.6794, 0.0381, 0.8192], ["O", 0.9986, 0.5311, 0.6268], ["O", 0.5648, 0.3708, 0.6767], ["O", 0.2937, 0.1796, 0.9647], ["O", 0.7574, 0.248, 0.9305], ["O", 0.417, 0.1943, 0.7141], ["P", 0.3738, 0.7303, 0.7809], ["P", 0.5566, 0.9746, 0.7454], ["O", 0.2686, 0.5134, 0.9242], ["P", 0.1981, 0.0945, 0.6469], ["O", 0.5167, 0.3436, 0.9169], ["P", 0.8611, 0.7314, 0.7743], ["P", 0.3065, 0.6624, 0.9293], ["O", 0.8287, 0.1628, 0.6289], ["O", 0.463, 0.0489, 0.7518], ["O", 0.1449, 0.2953, 0.9664], ["O", 0.9464, 0.4496, 0.9648], ["P", 0.1687, 0.8376, 0.934], ["O", 0.8213, 0.9261, 0.8421], ["P", 0.4706, 0.3491, 0.8875], ["La", 0.0875, 0.7281, 0.863], ["O", 0.592, 0.2048, 0.819], ["P", 0.3309, 0.908, 0.6461], ["O", 0.6691, 0.0252, 0.7688], ["P", 0.0298, 0.2578, 0.8492], ["La", 0.9913, 0.8692, 0.7059], ["O", 0.1657, 0.1545, 0.6721], ["P", 0.3318, 0.5026, 0.64], ["O", 0.3221, 0.903, 0.8799], ["O", 0.8397, 0.6453, 0.6272], ["O", 0.8402, 0.7198, 0.8599], ["O", 0.3249, 0.6885, 0.8628], ["O", 0.8759, 0.618, 0.7197], ["O", 0.4338, 0.7874, 0.9119], ["O", 0.6581, 0.1968, 0.6727], ["O", 0.6431, 0.332, 0.6276], ["O", 0.3713, 0.8397, 0.6686], ["O", 0.0221, 0.0208, 0.9682], ["P", 0.7727, 0.7672, 0.8362], ["O", 0.8474, 0.7589, 0.8068], ["O", 0.683, 0.3641, 0.9658], ["O", 0.3388, 0.1278, 0.8349], ["O", 0.4691, 0.0063, 0.6266], ["O", 0.4632, 0.4765, 0.8762], ["O", 0.0998, 0.7854, 0.9658], ["O", 0.0601, 0.0019, 0.6272], ["O", 0.3578, 0.584, 0.7841], ["P", 0.5045, 0.2648, 0.8312], ["O", 0.0169, 0.7478, 0.7741], ["O", 0.9266, 0.2123, 0.8243], ["O", 0.2082, 0.8198, 0.6236], ["O", 0.0532, 0.8308, 0.9143], ["O", 0.18, 0.8513, 0.818], ["O", 0.4486, 0.8297, 0.8059], ["O", 0.6026, 0.9859, 0.7152], ["O", 0.3289, 0.635, 0.6246], ["O", 0.8443, 0.5107, 0.9209], ["O", 0.5372, 0.5447, 0.9646], ["La", 0.698, 0.9821, 0.668], ["O", 0.8844, 0.4284, 0.7545], ["O", 0.324, 0.1876, 0.6253], ["P", 0.6677, 0.3275, 0.6606], ["P", 0.2231, 0.129, 0.8549], ["O", 0.7281, 0.0034, 0.9231], ["O", 0.1745, 0.6916, 0.9245], ["O", 0.8384, 0.149, 0.9681], ["O", 0.4679, 0.5003, 0.6257], ["La", 0.8929, 0.9395, 0.894], ["P", 0.717, 0.0976, 0.9445], ["O", 0.8494, 0.9336, 0.6889], ["O", 0.2145, 0.7082, 0.7774], ["O", 0.1038, 0.9817, 0.8627]]}, "structure_after_r2scan": {"lattice_angstrom": [[9.228, 5.328, 0.0], [-9.228, 5.328, 0.0], [0.0, 0.0, 46.355]], "sites_fractional": [["Si", 0.9998, 0.5031, 0.5907], ["Si", 0.1743, 0.8315, 0.5891], ["Si", 0.0091, 0.0005, 0.5921], ["Si", 0.1693, 0.339, 0.5901], ["Si", 0.3342, 0.6628, 0.5894], ["Si", 0.3324, 0.1716, 0.5894], ["Si", 0.4971, 0.5017, 0.5904], ["Si", 0.6677, 0.8345, 0.5936], ["Si", 0.4966, 0.0013, 0.5908], ["Si", 0.6633, 0.3309, 0.5917], ["Si", 0.8326, 0.6627, 0.5912], ["Si", 0.8344, 0.164, 0.5945], ["C", 0.1674, 0.6637, 0.5763], ["C", 0.3327, 0.0039, 0.5766], ["C", 0.1661, 0.1696, 0.5771], ["C", 0.3344, 0.5, 0.5751], ["C", 0.4993, 0.835, 0.5782], ["C", 0.5008, 0.3354, 0.5778], ["C", 0.6679, 0.6665, 0.5787], ["C", 0.8387, 0.9993, 0.5793], ["C", 0.6663, 0.166, 0.5789], ["C", 0.8306, 0.4966, 0.5777], ["C", 0.0023, 0.83, 0.5787], ["C", 0.9993, 0.3349, 0.579], ["Si", 0.1667, 0.6655, 0.5363], ["Si", 0.3333, 0.0008, 0.5364], ["Si", 0.1658, 0.1672, 0.5366], ["Si", 0.3335, 0.5, 0.5358], ["Si", 0.5002, 0.8339, 0.5373], ["Si", 0.5003, 0.3339, 0.5369], ["Si", 0.667, 0.6668, 0.5375], ["Si", 0.8347, 0.9999, 0.5381], ["Si", 0.6668, 0.1664, 0.5377], ["Si", 0.8323, 0.4987, 0.5369], ["Si", 0.9998, 0.8326, 0.5372], ["Si", 0.9995, 0.3334, 0.5376], ["C", 0.1667, 0.5, 0.5234], ["C", 0.3333, 0.8333, 0.5234], ["C", 0.1667, 1.0, 0.5234], ["C", 0.3333, 0.3333, 0.5234], ["C", 0.5, 0.6667, 0.5234], ["C", 0.5, 0.1667, 0.5234], ["C", 0.6667, 0.5, 0.5234], ["C", 0.8333, 0.8333, 0.5234], ["C", 0.6667, 1.0, 0.5234], ["C", 0.8333, 0.3333, 0.5234], ["C", 0.0, 0.6667, 0.5234], ["C", 0.0, 0.1667, 0.5234], ["Si", 0.1667, 0.5, 0.4825], ["Si", 0.3333, 0.8333, 0.4825], ["Si", 0.1667, 1.0, 0.4825], ["Si", 0.3333, 0.3333, 0.4825], ["Si", 0.5, 0.6667, 0.4825], ["Si", 0.5, 0.1667, 0.4825], ["Si", 0.6667, 0.5, 0.4825], ["Si", 0.8333, 0.8333, 0.4825], ["Si", 0.6667, 1.0, 0.4825], ["Si", 0.8333, 0.3333, 0.4825], ["Si", 0.0, 0.6667, 0.4825], ["Si", 0.0, 0.1667, 0.4825], ["C", 0.1667, 0.6667, 0.4689], ["C", 0.3333, 0.0, 0.4689], ["C", 0.1667, 0.1667, 0.4689], ["C", 0.3333, 0.5, 0.4689], ["C", 0.5, 0.8333, 0.4689], ["C", 0.5, 0.3333, 0.4689], ["C", 0.6667, 0.6667, 0.4689], ["C", 0.8333, 0.0, 0.4689], ["C", 0.6667, 0.1667, 0.4689], ["C", 0.8333, 0.5, 0.4689], ["C", 0.0, 0.8333, 0.4689], ["C", 0.0, 0.3333, 0.4689], ["Si", 0.1667, 0.6667, 0.4282], ["Si", 0.3333, 0.0, 0.4282], ["Si", 0.1667, 0.1667, 0.4282], ["Si", 0.3333, 0.5, 0.4282], ["Si", 0.5, 0.8333, 0.4282], ["Si", 0.5, 0.3333, 0.4282], ["Si", 0.6667, 0.6667, 0.4282], ["Si", 0.8333, 0.0, 0.4282], ["Si", 0.6667, 0.1667, 0.4282], ["Si", 0.8333, 0.5, 0.4282], ["Si", 0.0, 0.8333, 0.4282], ["Si", 0.0, 0.3333, 0.4282], ["C", 1.0, 0.5, 0.4148], ["C", 0.1667, 0.8333, 0.4148], ["C", 0.0, 0.0, 0.4148], ["C", 0.1667, 0.3333, 0.4148], ["C", 0.3333, 0.6667, 0.4148], ["C", 0.3333, 0.1667, 0.4148], ["C", 0.5, 0.5, 0.4148], ["C", 0.6667, 0.8333, 0.4148], ["C", 0.5, 1.0, 0.4148], ["C", 0.6667, 0.3333, 0.4148], ["C", 0.8333, 0.6667, 0.4148], ["C", 0.8333, 0.1667, 0.4148], ["Si", 1.0, 0.5, 0.3739], ["Si", 0.1667, 0.8333, 0.3739], ["Si", 0.0, 0.0, 0.3739], ["Si", 0.1667, 0.3333, 0.3739], ["Si", 0.3333, 0.6667, 0.3739], ["Si", 0.3333, 0.1667, 0.3739], ["Si", 0.5, 0.5, 0.3739], ["Si", 0.6667, 0.8333, 0.3739], ["Si", 0.5, 1.0, 0.3739], ["Si", 0.6667, 0.3333, 0.3739], ["Si", 0.8333, 0.6667, 0.3739], ["Si", 0.8333, 0.1667, 0.3739], ["C", 0.1667, 0.6667, 0.3603], ["C", 0.3333, 0.0, 0.3603], ["C", 0.1667, 0.1667, 0.3603], ["C", 0.3333, 0.5, 0.3603], ["C", 0.5, 0.8333, 0.3603], ["C", 0.5, 0.3333, 0.3603], ["C", 0.6667, 0.6667, 0.3603], ["C", 0.8333, 0.0, 0.3603], ["C", 0.6667, 0.1667, 0.3603], ["C", 0.8333, 0.5, 0.3603], ["C", 0.0, 0.8333, 0.3603], ["C", 0.0, 0.3333, 0.3603], ["H", 0.1667, 0.6667, 0.3372], ["H", 0.3333, 0.0, 0.3372], ["H", 0.1667, 0.1667, 0.3372], ["H", 0.3333, 0.5, 0.3372], ["H", 0.5, 0.8333, 0.3372], ["H", 0.5, 0.3333, 0.3372], ["H", 0.6667, 0.6667, 0.3372], ["H", 0.8333, 0.0, 0.3372], ["H", 0.6667, 0.1667, 0.3372], ["H", 0.8333, 0.5, 0.3372], ["H", 0.0, 0.8333, 0.3372], ["H", 0.0, 0.3333, 0.3372], ["Si", 0.9901, 0.4916, 0.9991], ["Si", 0.1578, 0.8259, 0.9984], ["Si", 0.0019, 0.0011, 0.0029], ["Si", 0.1639, 0.3287, 0.0011], ["Si", 0.3333, 0.6704, 0.9976], ["Si", 0.3276, 0.1672, 0.9989], ["Si", 0.5035, 0.505, 0.9996], ["Si", 0.6672, 0.8299, 0.0023], ["Si", 0.5115, 0.0058, 0.9968], ["Si", 0.6687, 0.3385, 0.0006], ["Si", 0.8307, 0.669, 0.002], ["Si", 0.8349, 0.1642, 0.0025], ["C", 0.163, 0.6615, 0.0117], ["C", 0.3345, 0.9987, 0.009], ["C", 0.1675, 0.1669, 0.0159], ["C", 0.3329, 0.5013, 0.0113], ["C", 0.5005, 0.8356, 0.0123], ["C", 0.4979, 0.3333, 0.0119], ["C", 0.6647, 0.665, 0.0161], ["C", 0.8328, 0.9974, 0.0149], ["C", 0.6688, 0.1705, 0.0135], ["C", 0.8333, 0.503, 0.0142], ["C", 0.9991, 0.8333, 0.0145], ["C", 0.0002, 0.3327, 0.014], ["Si", 0.1656, 0.6651, 0.0534], ["Si", 0.3338, 0.9996, 0.0528], ["Si", 0.1671, 0.1668, 0.0553], ["Si", 0.3334, 0.5006, 0.0535], ["Si", 0.4996, 0.834, 0.0537], ["Si", 0.4993, 0.3333, 0.0537], ["Si", 0.6661, 0.666, 0.0554], ["Si", 0.8332, 0.9991, 0.0552], ["Si", 0.6665, 0.1671, 0.0543], ["Si", 0.8337, 0.5008, 0.0546], ["Si", 0.9998, 0.8331, 0.0548], ["Si", 0.0003, 0.3336, 0.0546], ["C", 0.1667, 0.5, 0.0678], ["C", 0.3333, 0.8333, 0.0678], ["C", 0.1667, 1.0, 0.0678], ["C", 0.3333, 0.3333, 0.0678], ["C", 0.5, 0.6667, 0.0678], ["C", 0.5, 0.1667, 0.0678], ["C", 0.6667, 0.5, 0.0678], ["C", 0.8333, 0.8333, 0.0678], ["C", 0.6667, 1.0, 0.0678], ["C", 0.8333, 0.3333, 0.0678], ["C", 0.0, 0.6667, 0.0678], ["C", 0.0, 0.1667, 0.0678], ["Si", 0.1667, 0.5, 0.1086], ["Si", 0.3333, 0.8333, 0.1086], ["Si", 0.1667, 1.0, 0.1086], ["Si", 0.3333, 0.3333, 0.1086], ["Si", 0.5, 0.6667, 0.1086], ["Si", 0.5, 0.1667, 0.1086], ["Si", 0.6667, 0.5, 0.1086], ["Si", 0.8333, 0.8333, 0.1086], ["Si", 0.6667, 1.0, 0.1086], ["Si", 0.8333, 0.3333, 0.1086], ["Si", 0.0, 0.6667, 0.1086], ["Si", 0.0, 0.1667, 0.1086], ["C", 0.1667, 0.6667, 0.1222], ["C", 0.3333, 0.0, 0.1222], ["C", 0.1667, 0.1667, 0.1222], ["C", 0.3333, 0.5, 0.1222], ["C", 0.5, 0.8333, 0.1222], ["C", 0.5, 0.3333, 0.1222], ["C", 0.6667, 0.6667, 0.1222], ["C", 0.8333, 0.0, 0.1222], ["C", 0.6667, 0.1667, 0.1222], ["C", 0.8333, 0.5, 0.1222], ["C", 0.0, 0.8333, 0.1222], ["C", 0.0, 0.3333, 0.1222], ["Si", 0.1667, 0.6667, 0.163], ["Si", 0.3333, 0.0, 0.163], ["Si", 0.1667, 0.1667, 0.163], ["Si", 0.3333, 0.5, 0.163], ["Si", 0.5, 0.8333, 0.163], ["Si", 0.5, 0.3333, 0.163], ["Si", 0.6667, 0.6667, 0.163], ["Si", 0.8333, 0.0, 0.163], ["Si", 0.6667, 0.1667, 0.163], ["Si", 0.8333, 0.5, 0.163], ["Si", 0.0, 0.8333, 0.163], ["Si", 0.0, 0.3333, 0.163], ["C", 1.0, 0.5, 0.1764], ["C", 0.1667, 0.8333, 0.1764], ["C", 0.0, 0.0, 0.1764], ["C", 0.1667, 0.3333, 0.1764], ["C", 0.3333, 0.6667, 0.1764], ["C", 0.3333, 0.1667, 0.1764], ["C", 0.5, 0.5, 0.1764], ["C", 0.6667, 0.8333, 0.1764], ["C", 0.5, 1.0, 0.1764], ["C", 0.6667, 0.3333, 0.1764], ["C", 0.8333, 0.6667, 0.1764], ["C", 0.8333, 0.1667, 0.1764], ["Si", 1.0, 0.5, 0.2173], ["Si", 0.1667, 0.8333, 0.2173], ["Si", 0.0, 0.0, 0.2173], ["Si", 0.1667, 0.3333, 0.2173], ["Si", 0.3333, 0.6667, 0.2173], ["Si", 0.3333, 0.1667, 0.2173], ["Si", 0.5, 0.5, 0.2173], ["Si", 0.6667, 0.8333, 0.2173], ["Si", 0.5, 1.0, 0.2173], ["Si", 0.6667, 0.3333, 0.2173], ["Si", 0.8333, 0.6667, 0.2173], ["Si", 0.8333, 0.1667, 0.2173], ["C", 0.1667, 0.6667, 0.2309], ["C", 0.3333, 0.0, 0.2309], ["C", 0.1667, 0.1667, 0.2309], ["C", 0.3333, 0.5, 0.2309], ["C", 0.5, 0.8333, 0.2309], ["C", 0.5, 0.3333, 0.2309], ["C", 0.6667, 0.6667, 0.2309], ["C", 0.8333, 0.0, 0.2309], ["C", 0.6667, 0.1667, 0.2309], ["C", 0.8333, 0.5, 0.2309], ["C", 0.0, 0.8333, 0.2309], ["C", 0.0, 0.3333, 0.2309], ["H", 0.1667, 0.6667, 0.254], ["H", 0.3333, 0.0, 0.254], ["H", 0.1667, 0.1667, 0.254], ["H", 0.3333, 0.5, 0.254], ["H", 0.5, 0.8333, 0.254], ["H", 0.5, 0.3333, 0.254], ["H", 0.6667, 0.6667, 0.254], ["H", 0.8333, 0.0, 0.254], ["H", 0.6667, 0.1667, 0.254], ["H", 0.8333, 0.5, 0.254], ["H", 0.0, 0.8333, 0.254], ["H", 0.0, 0.3333, 0.254], ["O", 0.768, 0.5601, 0.7686], ["O", 0.6182, 0.6574, 0.8305], ["O", 0.1149, 0.1413, 0.9213], ["O", 0.2652, 0.9993, 0.6598], ["P", 0.6747, 0.6772, 0.9517], ["O", 0.6919, 0.6993, 0.9207], ["P", 0.8169, 0.4947, 0.74], ["P", 0.3472, 0.0837, 0.742], ["O", 0.6577, 0.8288, 0.6273], ["O", 0.2194, 0.9562, 0.7286], ["O", 0.4583, 0.7944, 0.7505], ["La", 0.3672, 0.5063, 0.8312], ["O", 0.0255, 0.7177, 0.6663], ["O", 0.1957, 0.3649, 0.6253], ["O", 0.9633, 0.1562, 0.8753], ["O", 0.4882, 0.4604, 0.7204], ["P", 0.5296, 0.3556, 0.7124], ["O", 0.8604, 0.829, 0.7567], ["O", 0.4899, 0.3691, 0.8167], ["P", 0.1199, 0.7158, 0.797], ["O", 0.3092, 0.1838, 0.8836], ["P", 0.4132, 0.8202, 0.8775], ["O", 0.6636, 0.3633, 0.7291], ["O", 0.3124, 0.9583, 0.9386], ["O", 0.1172, 0.4044, 0.8514], ["O", 0.1747, 0.2132, 0.8408], ["P", 0.1473, 0.1609, 0.9519], ["O", 0.5652, 0.9145, 0.8672], ["O", 0.3336, 0.5071, 0.671], ["O", 0.5716, 0.0314, 0.9622], ["P", 0.8096, 0.4028, 0.9432], ["O", 0.347, 0.698, 0.9628], ["O", 0.0284, 0.5809, 0.8143], ["O", 0.6743, 0.8105, 0.9671], ["P", 0.931, 0.6, 0.6469], ["O", 0.3342, 0.1647, 0.7661], ["O", 0.5569, 0.2952, 0.8638], ["O", 0.8247, 0.4641, 0.6653], ["O", 0.8055, 0.6718, 0.9667], ["La", 0.6809, 0.0256, 0.8195], ["O", 0.0002, 0.5342, 0.6263], ["O", 0.5699, 0.3709, 0.6774], ["O", 0.294, 0.179, 0.9642], ["O", 0.7566, 0.2456, 0.9299], ["O", 0.4236, 0.1883, 0.7137], ["P", 0.3804, 0.7142, 0.7791], ["P", 0.5634, 0.9676, 0.7455], ["O", 0.2585, 0.5025, 0.9243], ["P", 0.1997, 0.0949, 0.6469], ["O", 0.5215, 0.3367, 0.9164], ["P", 0.8706, 0.7234, 0.7756], ["P", 0.3021, 0.6529, 0.9293], ["O", 0.8309, 0.1602, 0.6283], ["O", 0.4627, 0.0341, 0.7508], ["O", 0.1438, 0.2936, 0.9662], ["O", 0.9447, 0.4461, 0.9646], ["P", 0.1689, 0.8326, 0.9336], ["O", 0.8147, 0.9034, 0.843], ["P", 0.4679, 0.3335, 0.8873], ["La", 0.0877, 0.7094, 0.8612], ["O", 0.5951, 0.1939, 0.8189], ["P", 0.3329, 0.9094, 0.6462], ["O", 0.6721, 0.0208, 0.7696], ["P", 0.0324, 0.243, 0.8482], ["La", 0.9854, 0.8653, 0.7075], ["O", 0.1707, 0.1612, 0.6713], ["P", 0.3322, 0.5021, 0.64], ["O", 0.3182, 0.8883, 0.8798], ["O", 0.839, 0.6438, 0.627], ["O", 0.8432, 0.7029, 0.861], ["O", 0.3219, 0.6748, 0.8625], ["O", 0.8632, 0.6133, 0.7181], ["O", 0.4304, 0.7743, 0.9119], ["O", 0.659, 0.194, 0.6712], ["O", 0.6438, 0.3346, 0.6275], ["O", 0.3737, 0.8397, 0.6682], ["O", 0.0228, 0.0195, 0.9676], ["P", 0.7747, 0.7469, 0.8369], ["O", 0.8612, 0.7464, 0.8085], ["O", 0.6818, 0.3608, 0.9654], ["O", 0.3417, 0.1151, 0.8346], ["O", 0.4698, 0.0082, 0.6263], ["O", 0.4452, 0.4511, 0.8755], ["O", 0.0991, 0.7829, 0.9656], ["O", 0.0635, 0.0013, 0.6267], ["O", 0.3499, 0.5623, 0.7808], ["P", 0.5061, 0.2536, 0.8307], ["O", 0.0295, 0.7477, 0.7736], ["O", 0.9341, 0.1885, 0.8224], ["O", 0.2118, 0.8204, 0.6233], ["O", 0.0541, 0.827, 0.9141], ["O", 0.1924, 0.8404, 0.8178], ["O", 0.4574, 0.8019, 0.8056], ["O", 0.6155, 0.9848, 0.7156], ["O", 0.3282, 0.6337, 0.6244], ["O", 0.8441, 0.509, 0.9207], ["O", 0.5347, 0.541, 0.9643], ["La", 0.7014, 0.9803, 0.6676], ["O", 0.9078, 0.4379, 0.75], ["O", 0.3255, 0.1868, 0.625], ["P", 0.6695, 0.3273, 0.6606], ["P", 0.2267, 0.1137, 0.8552], ["O", 0.7266, 0.0004, 0.9226], ["O", 0.1722, 0.6851, 0.9248], ["O", 0.8373, 0.1466, 0.9675], ["O", 0.4675, 0.4996, 0.6255], ["La", 0.8944, 0.9283, 0.8933], ["P", 0.7162, 0.095, 0.9439], ["O", 0.8557, 0.9277, 0.6846], ["O", 0.2296, 0.7118, 0.7752], ["O", 0.1026, 0.9665, 0.8613]]}, "definitions": "The barrier for holes is the channel's valence edge less the insulator's, and that for electrons is the insulator's conduction edge less the channel's. By our own rule, the glass's valence edge passes over one filled level for every 20 anions, which in oxides usually puts it 0.2 to 0.7 eV under the highest, and with nitrogen can put it further. Its conduction edge passes over up to as many empty levels that are spread over fewer than ten atoms.", "run_times": ["r²SCAN and HSE06 on the channel's crystal (8 atoms): 8 s on 16 vCPUs (Intel Xeon).", "melt, quench and vibrations of the glass with PET-MAD, 6 runs (99 atoms): 812 to 2,364 s each on 4 vCPUs (AMD EPYC, Intel Xeon).", "r²SCAN relaxation of the glass in the DFT code, 6 runs (99 atoms): 220 to 445 s each on 16 vCPUs (AMD EPYC).", "levels of the glass in the DFT code, once with HSE06 and twice with dielectric-dependent PBE0, 6 runs (99 atoms): 234 to 857 s each on 16 vCPUs (AMD EPYC, Intel Xeon).", "melt and quench of the insulator on the channel with PET-MAD, 10 runs (279 atoms): 744 to 5,520 s each on 16 vCPUs (AMD EPYC, Intel Xeon).", "r²SCAN relaxation of the stack in the DFT code, 10 runs (375 atoms): 284 to 669 s each on 16 vCPUs (AMD EPYC, Intel Xeon)."]}